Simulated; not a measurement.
{"formula": "PbVO2(SeO3)F", "space_group": "Pbca", "property": "relaxed structure and ground state", "method": {"name": "rVV10", "program": "VASP 6.6.1", "in_general": "The crystal is relaxed with density functional theory in VASP, a plane-wave PAW code, using rVV10, a nonlocal van der Waals functional, with spin. DFT starts from a learned potential's guess (PET-MAD or PET-OMat) where that lies near the starting structure, and from the starting structure too where the guess goes far. A few collinear magnetic orders are tried wherever a moment survives, and the relaxation keeps the starting symmetry unless such an order lowers it. All this is at 0 K, for perfectly ordered crystals, without zero-point energy, spin–orbit coupling or a Hubbard U. VASP gives the energies, forces and stresses, and our own optimiser moves the atoms and the cell, with the stress corrected for the finite cutoff.", "caveats": ["Spin–orbit coupling, which is left out, may narrow this gap. In our tests on 186 insulators with lead, pooled over methods from PBE and r²SCAN to hybrids and G₀W₀, it took 0.3 eV off the gap in the median, and up to 1.4."]}, "structure": {"cell": {"a": 8.206, "b": 13.051, "c": 9.902}, "sites": [["Pb", "8c", 0.1418, 0.1771, 0.2367], ["V", "8c", 0.0842, 0.5969, 0.9476], ["Se", "8c", 0.1704, 0.5902, 0.5548], ["O", "8c", 0.0457, 0.017, 0.3722], ["O", "8c", 0.1292, 0.6095, 0.3878], ["O", "8c", 0.1362, 0.1539, 0.5692], ["O", "8c", 0.1812, 0.6664, 0.8344], ["O", "8c", 0.2297, 0.0422, 0.0559], ["F", "8c", 0.0979, 0.7053, 0.0974]], "relaxed_in": "rVV10", "starting_structure": "a measured one from the Crystallography Open Database", "before_relaxation": {"space_group": "Pbca", "cell": {"a": 8.147, "b": 13.026, "c": 9.812}, "sites": [["Pb", "8c", 0.142, 0.1733, 0.2343], ["V", "8c", 0.0827, 0.5972, 0.9502], ["Se", "8c", 0.1724, 0.5891, 0.55], ["O", "8c", 0.0449, 0.0155, 0.3717], ["O", "8c", 0.1336, 0.6076, 0.3845], ["O", "8c", 0.1411, 0.152, 0.5681], ["O", "8c", 0.1766, 0.6664, 0.8364], ["O", "8c", 0.2279, 0.04, 0.054], ["F", "8c", 0.0977, 0.7014, 0.0997]]}}, "values": {"volume_Å3_per_atom": 14.73, "density_g_per_cm3": 5.46, "formation_energy_eV_per_atom": -1.848, "band_gap_eV": 2.56, "least_direct_gap_eV": 2.56, "magnetic_order": "none"}, "measured": ["Measured at an unlisted temperature: a = 8.147 Å, b = 13.026 Å and c = 9.812 Å (Cao et al., Inorganic Chemistry, 2014; COD 4340647). The relaxed volume is 1.8% larger. In the measured cell, the relaxed fractional coordinates put every atom within 0.06 Å of its measured place."], "notes_on_the_results": {"notes": ["Relaxed PbVO₂(SeO₃)F: space group Pbca, 72 atoms in the primitive cell, 14.73 Å³ per atom, 5.46 g/cm³", "Neighbours: Pb has 6 O at 2.56 to 2.76 Å and 2 F at 2.57 and 2.59 Å [1 more O at 3.31 Å]. V has 5 O (2 at 1.65 to 1.69, 2 at 1.96 to 2.00 and 1 at 2.33 Å, the nearest two 106° apart) and 1 F at 2.05 Å [VO₅F octahedron, uneven bonds, angles 77 to 106°]. Se has 3 O (1 at 1.71, 1 at 1.79 and 1 at 1.80 Å) [SeO₃ trigonal pyramid]. O1 has 2 V at 1.69 and 2.33 Å (98° apart) and 1 Pb at 2.60 Å. O2 has 1 Se at 1.71 Å and 2 Pb at 2.56 and 2.69 Å. O3 and O5 have 1 Se at 1.79 to 1.80 Å, 1 V at 1.96 to 2.00 Å (Se–O–V 123 to 129°) and 1 Pb at 2.61 to 2.76 Å. O4 has 1 V at 1.65 Å and 1 Pb at 2.69 Å (V–O–Pb 158°). F has 1 V at 2.05 Å and 2 Pb at 2.57 and 2.59 Å. The shortest V–V distance is 3.06 Å and Pb–V 3.78 Å.", "Formation energy: −1.848 eV per atom, from fcc Pb (space group Fm-3m), bcc V (space group Im-3m), trigonal Se (space group P3_121), O₂ molecules and F₂ molecules.", "Magnetism: no moments survive from a start with parallel spins.", "Band gap (rVV10): 2.56 eV, direct, at Γ. The conduction bands are as low at a point near k = (0, 0, 0.33), to within 0.01 eV. Spin–orbit coupling, which is left out, may narrow this gap. In our tests on 186 insulators with lead, pooled over methods from PBE and r²SCAN to hybrids and G₀W₀, it took 0.3 eV off the gap in the median, and up to 1.4. Here k is in the reciprocal axes of the conventional cell."]}, "run_times": {"this_calculation": ["The learned potential PET-OMat, first guess at the structure, which DFT may not use (72 atoms): 13 s on 4 vCPUs (Intel Xeon).", "VASP, rVV10 single point (72 atoms, 8 k-points, spin-polarised, light settings): 17 min on 32 vCPUs (Intel Xeon).", "The learned potential PET-OMat, finite-difference Hessian to precondition DFT's relaxation, 2 runs (72 atoms): 17 to 21 s each on 4 vCPUs (AMD EPYC).", "VASP, rVV10 relaxation, 2 runs (72 atoms): 82 min (24 k-points, 3 steps) and 2.0 h (8 k-points, 8 steps) on 32 vCPUs (AMD EPYC).", "VASP, rVV10 single point with band energies (72 atoms, 12 k-points, bands at 59 k-points): 2.1 h on 32 vCPUs (AMD EPYC).", "Together these used 183 vCPU-hours."]}}